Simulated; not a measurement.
{"film": "Cu", "face": "Cu(111)", "precursor": "[Cu(Me-amd)]2", "co_reactants": ["H2"], "abbreviations": {"HMe-amd": "N,N'-dimethylacetamidine, C4H10N2", "Me-amd": "N,N'-dimethylacetamidinate, C4H9N2"}, "about": "A calculated cycle of thermal atomic layer deposition (ALD), in growth on one face of the film itself, so it says nothing of nucleation on another material. Its values are calculated, and use a measurement only where they say so. The precursor and the process may never have been tried, and volatility wasn't calculated. * marks an adsorbed species, (g) a gas and (s) a solid. Formulas show which atoms are joined, and no multiple bonds.", "caveat": "In rev-vdW-DF2's tests of this slab with Cl, CO and an adatom, a finer k-mesh than the energies' moved an energy of adsorption by up to 0.02 eV (1.4%), a wider cell (where the site was the same) by 0.03 eV (2.2%), and more held layers by 0.04 eV (3.0%), where the percentages are of those energies' mean size.", "series": ["Thermal ALD on Cu(111) with H2, in which the metal's precursor changes", "Thermal ALD on Cu(111) from [Cu(Me-amd)]2, in which the co-reactant changes", "Thermal ALD from [Cu(Me-amd)]2 and H2, in which the film or its face changes"], "conditions": "[Cu(Me-amd)]2 at 10 Pa for 2 s, then H2 at 100 Pa for 10 s, each followed by 5 s in vacuum. Single Cu(Me-amd) units are in equilibrium with larger molecules, which are taken to land as such units with no barrier.", "method": {"slab": "The slab was cut from the crystal at rev-vdW-DF2's lattice (a = 3.608 Å), and is 6.2 Å thick, with its lowest 50% of atoms held.", "dft": "Plane-wave PAW DFT in our DFT code. Each adsorbed fragment and each step was calculated alone on a slab about 11 to 14 Å wide. Learned potentials proposed poses and paths, and rev-vdW-DF2 gave the structures and the adsorbates' harmonic vibrations. r²SCAN+rVV10, optB88-vdW and RPBE are single points on those. optB88-vdW is close kin to rev-vdW-DF2, so their agreement shows little. RPBE has no dispersion, and can leave a molecule unbound on those structures, which acts as a false barrier to its landing, so its kinetics means little for bulky precursors.", "network": "The steps were listed by rule: the loss of each ligand, the scissions of small fragments, chosen transfers of H and of ligands, and the ways to volatile products. A step outside that list may be faster. A metal complex or silane that any of our cycles doses is taken only in the pose in which it lands, even where a step makes it on the face. Some have a form that is lower by 0.2 to about 2 eV, so such a step can be far too slow. A larger ligand breaks down only by the one or two routes that a rough search with the learned potential PET-MAD found easiest, and takes H in one order. That choice matters: for one Ru precursor, adding other cycles' carbon fragments cut the growth 7 to 600 times, and the precursor's own deposition thousands of times.", "rates": "Harmonic transition-state theory, on the adsorbates' own modes less a saddle's lowest, with those under 50 cm⁻¹ raised to that, and ideal gases with their full entropy. There's no tunnelling, and equivalent paths count once. Diffusion and a molecule's landing in its adsorbed state are assumed to have no barrier. An atom joins or leaves a solid, with no barrier, as a bare adatom. On a flat face a lone one usually lies well above the solid, so the last ligand may leave more easily at a real step or island. A metal atom can also do so with one of the face's O, as at a kink, and in a further run with one halogen. Either can give etching, which may or may not be real. Where DFT's layers of a compound film's own elements, or of Al or Zn, gather into islands, atoms also pass straight between those and the solids, which can speed etching as well as growth, though a step's values are a lone adatom's. Other atoms first have to leave theirs.", "simulation": "Our own mean-field rate equations, with 15 sites a nm² and nothing fitted to measurements, ran from the clean face for up to 100 cycles. Residues can go on building up for thousands, so even a growth that isn't marked as still changing may later fall, or stop. By-products never return, one with a metal, Si or B but no C or H leaves no faster than its vapour pressure in that functional allows (where it isn't also a reactant, and the calculated solids and 100 Pa of O2 can make it up; RPBE's is often many powers of ten above the others', and can give false etching), and the face keeps its structure. In a cycle, residues stay on top and block the face, and a solid that their chemical potentials favour is only noted. The precursor was also run by itself, on the steps that all its cycles on this face share, and once more with its metal's carbides, nitrides, oxides and phosphides free to grow and one atomic layer of the film within reach. Any carbon of its own can also become graphite, with no barrier, in a third such run, and in no other. In those three its own O, and its N except on a nitride, are crowded as its other fragments are. No other solid has a surface of its own, so the model can miss the growth of an oxide that ends a real window. The cycles ended sooner only where they repeated exactly, or were very slow to integrate. Any others are marked as still changing if their deposit varied by over 5% plus 0.005 atoms a nm² in the last 30, unless they swing. A swing's mean can depend on the time steps. Bare foreign adatoms that are under 1e-20 a site name no solid, unless the face also holds islands of them, or bare carbon chains.", "crowding": "A fragment's binding weakens as in DFT's layers of it, or of one with the same two or more atoms other than H, and steeply beyond the densest, which a small cell can make too sharp for a large ligand. Any other, and NH3, is raised by the layer's spreading pressure times its van der Waals footprint, and if it's volatile by at most its binding. Any attraction in DFT's layers is left out, unless single atoms gather into islands. A gas with a calculated vapour pressure counts as volatile above 1e-4 Pa, a sharp switch that can itself start or stop the growth. Only this cycle's own layers lend their curves, so another cycle on this face may crowd the same fragment differently. A molecule that may lie on top of the layer takes almost no room, so one that evaporates slowly can pile up past a layer. A metal complex's saddle is raised as its reactants are, and any other by the mean of its two sides. There are no hydrogen bonds between unlike species, so NH3 and H2O are hindered too much. In 5678 of our rev-vdW-DF2 calculations of a fragment or a saddle in a layer of another, made after this rule was chosen, the mean rise was 0.52 eV, and 0.80 eV by this rule, whose mean error was 0.50 eV (77% of the rises' mean size). 40% of those layers were of O, CO, Cl or F, and 75% on pure metals. A full layer can jam, since a step's products need their whole size in it, which can give a false lack of growth. Growth can be very sensitive to those sizes: making one residue 7% smaller cut one cycle's a hundredfold, and giving fragments that differ only in H their own sizes, in place of one, moved some onsets by over 200 K, in several functionals alike. The model also assumes that H crowds only H, that bare metal atoms crowd only each other, that a co-reactant's own O, N, halogen, Si, B, Al or Zn species crowd only each other (but for O beside a halide or oxide precursor), and that all the rest crowd each other. In DFT's layers those groups do crowd each other. The assumption stands in for a real layer's defects and for reactions on top of it, so the groups' amounts can add up to more than a real face holds. One further run has a single group. Where a layer was calculated in two cells, and its lone fragment binds more strongly in the wider one than in the narrower, that gain is left out, as is any smaller repulsion."}, "checks_against_measurements": ["This model missed our pass mark against published processes (70% of each outcome right, and temperatures within 50 K, better than guessing their median and 75% in order). So did an earlier version, whose cases guided its changes. It ran at its own doses, on flat faces, and is fitted to no case, but wasn't built blind to any. Growth counted, self-limited or not, at any temperature that the paper tried, unless one foreign solid stayed favoured. The figures are rev-vdW-DF2's. Its new cases are too few for a pass. Of 6 processes that grew the metal, it grew it in 3, but all of those are just old cases with one more dose. In 6 that grew an oxide or a nitride, it grew no metal, but nothing else either. For 7 precursors, its temperatures of decomposition were a mean 219 K from the published ones (42% of the absolute temperature; +162 K with its sign), or 120 K (23%; +40 K) if their carbon can become graphite, against 85 K for guessing their median. Many of the published ones are only upper bounds, and one is disputed. On the old cases, which are no test of the changes, it grew the metal in 19 of the 24 that did (RPBE in 4, and rev-vdW-DF2 in 2 if every adsorbate crowds every other), and wrongly in 3 of the 11 that didn't. It was off by 78 K (16%; +58 K) in 18 lowest reported temperatures of growth, against 47 K for guessing, and by 267 K (50%; +255 K) in 8 of decomposition, or 126 K (24%; +37 K) with graphite, against 86 K. Temperatures outside 50 to 650 °C count as those ends, and without graphite 9 of the 15 precursors didn't decompose below 650 °C. Most of the processes that grew the metal burn the ligands of Ru, Rh or Ir, and none confirms the model's growth from a chloride, or of a silicide or an aluminide.", "The model also missed our pass mark on published processes for Co, Cu, Ni, Pt, W and four nitrides, with no silicide or aluminide among them. They were listed beforehand, but the model was then changed after runs on closely related cycles, and a few weren't calculated. In rev-vdW-DF2 it grew the metal in 13 of 15 that did (7 if every adsorbate crowds every other, and 4 in RPBE), though two of those were only a Cu precursor's own decomposition. The count stayed at 13 until more of nitrogen's steps were added, which made it 14, but that came after these results had been seen, so the gain is no test. It grew the metal in just 2 of 12 more that had been set aside as poorer tests. It grew a conducting nitride in 2 of 10 that did, and only from 450 °C. Of 28 that gave an oxide, another nitride or nothing, it wrongly grew the conductor in 11 (4 with that crowding), and nothing in 14. With O₂ or O₃ as the only co-reactant, all 12 processes of Co, Cu, Ni and W really gave oxides, but it gave the metal in 7. It was off by a mean 122 K (23% of the absolute temperature; +89 K with its sign) in 11 lowest reported temperatures of growth, most of all on the nitrides, against 79 K for guessing their median. In 11 temperatures of decomposition, many only bounds and none on Cu or Ni, it was off by 264 K (51%; +264 K), or 135 K (26%; +84 K) with graphite, against 66 K. Those figures count as 650 °C the 2 that didn't grow below that, and the 7 that didn't decompose (1 with graphite).", "Against the tabulated enthalpies of 26 whole reactions of 12 precursors (halides, carbonyls and RuO₄), for each molecule of precursor, the mean absolute error was 1.57 eV (47% of the mean size) in rev-vdW-DF2, 1.59 (47%) in r²SCAN+rVV10, 1.94 (57%) in optB88-vdW and 1.76 (52%) in RPBE. Every one was too far uphill in every method, so the methods' spread doesn't show this error. VASP repeated three of them in all but RPBE, and was a further 0.05 to 0.36 eV uphill (2% to 13% of the error). In rev-vdW-DF2, 93 differences between them of over 0.3 eV (5.1 on average) were 15% off, and 95% had the right sign. So rev-vdW-DF2 missed our pass mark (0.5 eV and 15%). For 3 that burn two precursors' ligands, the mean absolute error was 5.53 eV (8.9% of the mean size) in rev-vdW-DF2, 4.46 (7.1%) in r²SCAN+rVV10, 5.67 (9.1%) in optB88-vdW and 4.88 (7.8%) in RPBE. So rev-vdW-DF2 missed our pass mark (the same).", "Against 15 barriers of small molecules on Ru, Rh, Ir and NiAl, derived from measurements (three are those of functionals that match molecular beams, one of them RPBE), the mean absolute error was 0.41 eV (46% of the mean size) in rev-vdW-DF2, 0.50 (55%) in r²SCAN+rVV10, 0.35 (39%) in optB88-vdW and 0.16 (18%) in RPBE. On average rev-vdW-DF2 put the 7 from the gas 0.56 eV (77%) too low, the 5 splittings on the surface 0.29 eV (31%) too low and the 3 recombinations 0.28 eV (22%) too high. In rev-vdW-DF2, 29 differences between them of over 0.2 eV (0.87 on average) were 58% off, and 86% had the right sign. So rev-vdW-DF2 missed our pass mark (0.2 eV and 25%, with differences under 50% off and 85% right in sign). RPBE met it. Trends between faces are barely tested. No measured case had a halogen, a precursor or a large ligand, or was on Mo or a silicide.", "Against 9 binding energies of H, O and small molecules on Ru, Rh and Ir, derived from measurements, the mean absolute error was 0.33 eV (29% of the mean size) in rev-vdW-DF2, 0.49 (43%) in r²SCAN+rVV10, 0.33 (29%) in optB88-vdW and 0.29 (25%) in RPBE. In rev-vdW-DF2, all of them were too strong. RPBE's error is mostly that of NH₃ and two alkanes, which it binds too weakly or not at all. In rev-vdW-DF2, 7 differences between them of over 0.2 eV (0.61 on average) were 25% off, and 100% had the right sign. So rev-vdW-DF2 missed our pass mark (0.2 eV and 25%, with differences under 50% off and 85% right in sign). Trends between faces are barely tested. No measured case had a halogen, a precursor or a large ligand, or was on Mo or a compound."], "this_network": {"fragments": 49, "steps": {"with a saddle": 75, "with an estimated top": 1}, "layers": 12}, "how_steps_are_given": "Each functional's list is the reaction energy and the barrier (electronic, in eV), and log10 of the rate constant per second at 200, 300 and 400 °C. All are for the bare face, and count from reactants that lie apart, so crowding changes them. A rate is the constant times each reactant's coverage, and a landing's is for one site at its dose's pressure. The bonds and the prefactor are rev-vdW-DF2's, and the prefactor goes with the electronic barrier at 300 °C. The lists of fastest steps rank only scissions, chosen transfers and desorption, and not additions or most other reverse steps, which may be faster.", "cycle": {"simulation": "rev-vdW-DF2's at 100 °C", "outcome": "self-limited growth", "its last cycle's balance for each Cu atom, to two figures, without traces but with side reactions, which an endless supply of gas can make huge": "0.5 [Cu(Me-amd)]2(g) + 0.44 H2(g) → Cu(s) + 0.94 HMe-amd(g) + 0.061 CH3NC(CH3)NCH2(g)", "route": "One closed route along that cycle's net flows, for one unit of Cu. Others run beside it, so its net reaction needn't be the balance.", "net": {"reaction": "1/2 [Cu(Me-amd)]2(g) + 1/2 H2(g) → Cu(s) + HMe-amd(g)", "electronic energy, and free energy at 200, 300 and 400 °C with each gas at 1 bar, in eV": {"rev-vdW-DF2": [-0.7, -0.76, -0.79, -0.82], "r²SCAN+rVV10": [-0.88, -0.94, -0.98, -1.01], "optB88-vdW": [-0.63, -0.69, -0.72, -0.75], "RPBE": [-0.69, -0.76, -0.79, -0.82]}, "agreement": "The functionals agree on the sign at 300 °C, where they differ by up to 0.26 eV, or 32% of its mean size.", "by_other_methods": {"about": "Enthalpy at 298 K, partly from measurement. The gases and the solid's free atoms are in each method, in Gaussians, with rev-vdW-DF2's vibrations. The atoms condense by their elements' measured enthalpies of sublimation (CRC Handbook, 2000), and a compound forms from its elements in rev-vdW-DF2. It has no spin–orbit coupling, whose lowering of a heavy atom would put deposition further downhill. No rate or simulation uses it. Against the tabulated enthalpies of 12 reductions of gaseous halides and oxides by H₂, the mean absolute error was 0.46 eV (20% of the mean size) in ωB97M-V, 0.55 (23%) in ωB97M(2) and 0.35 (15%) in CCSD(T). So ωB97M-V missed our pass mark (0.5 eV and 15%). On the 26 reactions by which the slabs' methods were checked, the mean absolute error was 0.72 eV (21% of the mean size) in ωB97M-V, 0.85 (25%) in ωB97M(2) and 0.32 (9.4%) in CCSD(T). On the 3 that burn ligands, the mean absolute error was 1.68 eV (2.7% of the mean size) in ωB97M-V, 1.68 (2.7%) in ωB97M(2) and 0.32 (2.1%) in CCSD(T) (on the 1 that gave a value). No scored case had Rh or Ir.", "enthalpy_at_25_°C_eV": {"CCSD(T)": -0.18, "ωB97M-V": -0.65, "ωB97M(2)": -0.28}}}, "doses": [{"dose": "[Cu(Me-amd)]2", "sum": "1/2 [Cu(Me-amd)]2(g) → Cu(s) + Me-amd*", "steps": [{"step": "[Cu(Me-amd)]2(g) → 2 Cu(Me-amd)*", "times": "1/2", "rev-vdW-DF2": [-1.47, 0.0, 3.7, 3.6, 3.6], "r²SCAN+rVV10": [-2.26, 0.0, 3.7, 3.6, 3.6], "optB88-vdW": [-1.63, 0.0, 3.7, 3.6, 3.6], "RPBE": [0.97, 0.97, -12.7, -10.7, -9.3]}, {"step": "Cu(Me-amd)* → Cu* + Me-amd*", "rev-vdW-DF2": [0.08, 0.15, 11.3, 11.5, 11.7], "r²SCAN+rVV10": [0.14, 0.2, 10.7, 11.0, 11.3], "optB88-vdW": [0.07, 0.13, 11.4, 11.6, 11.8], "RPBE": [-0.04, 0.13, 11.5, 11.7, 11.9], "bonds_at_the_saddle": "Cu–N 2.87 Å", "log10_prefactor": 12.8}, {"step": "Cu* → Cu(s)", "reaction_energy_eV": {"rev-vdW-DF2": -0.81, "r²SCAN+rVV10": -0.97, "optB88-vdW": -0.76, "RPBE": -0.7}}]}, {"dose": "H2", "sum": "Me-amd* + 1/2 H2(g) → HMe-amd(g)", "steps": [{"step": "H2(g) → H2*", "times": "1/2", "rev-vdW-DF2": [-0.04, 0.0, 5.8, 5.7, 5.7], "r²SCAN+rVV10": [-0.05, 0.0, 5.8, 5.7, 5.7], "optB88-vdW": [-0.05, 0.0, 5.8, 5.7, 5.7], "RPBE": [0.02, 0.02, 5.8, 5.7, 5.7]}, {"step": "H2* → 2 H*", "times": "1/2", "rev-vdW-DF2": [-0.37, 0.55, 4.8, 5.6, 6.2], "r²SCAN+rVV10": [-0.67, 0.33, 7.1, 7.5, 7.7], "optB88-vdW": [-0.27, 0.67, 3.5, 4.6, 5.3], "RPBE": [-0.19, 0.75, 2.7, 3.9, 4.7], "bonds_at_the_saddle": "H–H 1.00 Å", "log10_prefactor": 10.4}, {"step": "Me-amd* + H* → HMe-amd*", "rev-vdW-DF2": [-0.02, 0.79, 5.1, 6.5, 7.5], "r²SCAN+rVV10": [0.19, 0.92, 3.7, 5.3, 6.5], "optB88-vdW": [-0.05, 0.83, 4.6, 6.1, 7.2], "RPBE": [-0.26, 0.82, 4.7, 6.2, 7.3], "bonds_at_the_saddle": "N–H 1.51 Å", "log10_prefactor": 13.4}, {"step": "HMe-amd* → HMe-amd(g)", "rev-vdW-DF2": [1.0, 1.0, 7.5, 9.1, 10.3], "r²SCAN+rVV10": [1.24, 1.24, 4.8, 7.0, 8.4], "optB88-vdW": [1.09, 1.09, 6.5, 8.3, 9.6], "RPBE": [-0.1, 0.0, 13.0, 13.1, 13.1], "log10_prefactor": 17.9}]}]}, "competing_reactions": {"fastest_steps_of_each_reactant_and_ligand": {"Cu(Me-amd)*": [{"step": "Cu(Me-amd)* → Cu* + Me-amd*", "values": "as above"}, {"step": "Cu(Me-amd)* + H* → Cu* + HMe-amd*", "note": "Its top is the highest of several saddles.", "rev-vdW-DF2": [0.05, 0.77, 6.0, 7.3, 8.3], "r²SCAN+rVV10": [0.33, 0.94, 4.1, 5.8, 7.0], "optB88-vdW": [0.02, 0.79, 5.6, 7.1, 8.1], "RPBE": [-0.3, 0.68, 6.8, 8.1, 8.9], "bonds_at_the_saddle": "Cu–N 1.99 Å, N–H 1.57 Å", "log10_prefactor": 14.1}, {"step": "Cu(Me-amd)* → Cu(CH3NC(CH3)NCH2)* + H*", "rev-vdW-DF2": [0.6, 1.01, 4.5, 6.0, 7.2], "r²SCAN+rVV10": [0.45, 1.03, 4.3, 5.9, 7.1], "optB88-vdW": [0.71, 1.06, 3.9, 5.6, 6.8], "RPBE": [0.49, 1.03, 4.2, 5.8, 7.0], "bonds_at_the_saddle": "C–H 1.79 Å", "log10_prefactor": 14.9}, {"step": "Cu(Me-amd)* → Cu(Me-amd)(g)", "rev-vdW-DF2": [3.0, 3.0, -11.6, -6.2, -2.5], "r²SCAN+rVV10": [3.62, 3.62, -18.2, -11.6, -7.1], "optB88-vdW": [3.09, 3.09, -12.6, -7.0, -3.2], "RPBE": [1.47, 1.47, 4.7, 7.2, 9.0], "log10_prefactor": 20.2}], "H2*": [{"step": "H2* → H2(g)", "rev-vdW-DF2": [0.04, 0.04, 11.2, 11.1, 11.0], "r²SCAN+rVV10": [0.05, 0.05, 11.1, 11.1, 11.0], "optB88-vdW": [0.05, 0.05, 11.1, 11.0, 11.0], "RPBE": [-0.02, 0.0, 11.9, 11.6, 11.5], "log10_prefactor": 11.4}, {"step": "H2* → 2 H*", "values": "as above"}], "Me-amd*": [{"step": "Me-amd* → CH3NC(CH3)NCH2* + H*", "rev-vdW-DF2": [0.62, 1.21, 1.4, 3.4, 4.8], "r²SCAN+rVV10": [0.46, 1.18, 1.7, 3.6, 5.0], "optB88-vdW": [0.7, 1.29, 0.6, 2.7, 4.2], "RPBE": [0.85, 1.39, -0.5, 1.8, 3.4], "bonds_at_the_saddle": "C–H 1.85 Å", "log10_prefactor": 14.0}]}, "the_precursor_alone": {"about": "One dose and purge of the precursor on the clean face at 400 °C, in rev-vdW-DF2's simulation.", "gases_given_off_less_taken_up_per_nm2": {"CH3NC(CH3)NCH2(g)": 120000, "[Cu(Me-amd)]2(g)": -120000, "HMe-amd(g)": 120000, "H2(g)": 2400, "CH3CHNCH3(g)": 78, "HCN(g)": 76, "CH3NCCH2(g)": 0.046}, "left_on_each_nm2": {"CN*": 2.0}, "one_of_its_routes": "[Cu(Me-amd)]2(g) → 2 Cu(s) + HMe-amd(g) + CH3NC(CH3)NCH2(g)", "steps": [{"step": "[Cu(Me-amd)]2(g) → 2 Cu(Me-amd)*", "values": "as above"}, {"step": "Cu(Me-amd)* → Cu* + Me-amd*", "times": "2", "values": "as above"}, {"step": "Me-amd* → CH3NC(CH3)NCH2* + H*", "values": "as above"}, {"step": "Me-amd* + H* → HMe-amd*", "values": "as above"}, {"step": "HMe-amd* → HMe-amd(g)", "values": "as above"}, {"step": "CH3NC(CH3)NCH2* → CH3NC(CH3)NCH2(g)", "rev-vdW-DF2": [1.54, 1.54, 2.7, 5.4, 7.3], "r²SCAN+rVV10": [2.03, 2.03, -2.5, 1.1, 3.6], "optB88-vdW": [1.55, 1.55, 2.6, 5.3, 7.2], "RPBE": [0.09, 0.09, 13.0, 13.1, 13.1], "log10_prefactor": 19.0}, {"step": "Cu* → Cu(s)", "times": "2", "values": "as above"}]}, "by_thermodynamics": {"about": "Each reactant's most favourable overall reaction by itself or with the film, whatever its rate, among the calculated solids and this network's gases, by rev-vdW-DF2's free energy at 300 °C.", "[Cu(Me-amd)]2": {"reaction": "[Cu(Me-amd)]2(g) → 2 Cu(s) + 7/2 C(s) + 2 N2(g) + 9/2 CH4(g)", "electronic energy, and free energy at 200, 300 and 400 °C with each gas at 1 bar, in eV": {"rev-vdW-DF2": [-3.66, -7.67, -8.4, -9.12], "r²SCAN+rVV10": [-4.01, -8.01, -8.75, -9.47], "optB88-vdW": [-3.77, -7.77, -8.5, -9.22], "RPBE": [-4.33, -8.33, -9.06, -9.79]}, "agreement": "The functionals agree on the sign at 300 °C, where they differ by up to 0.66 eV, or 8% of its mean size."}, "H2": "none"}, "decomposition_in_the_gas": {"method": "Single points in Gaussian bases in our DFT code, on PBE0-D3(BJ) structures, for the single steps that a search with the learned potential OrbMol-v2 found likeliest. Saddles have transition-state theory's rates, and bonds that break without one a ceiling, from rejoining at every collision. The rates are for 10 Pa of the vapour in 100 Pa of N2, and are forward ones alone, so less is lost where the products rejoin. Surfaces, chains and routes of several steps aren't counted, and can be far faster. Against 5 measured rates of silanes' and aluminium alkyls' eliminations at high pressure, the rates were off by a mean factor of 18.1 in ωB97M-V, 19.8 in PBE0-D3(BJ) and 86.0 in r²SCAN-D4. As free-energy barriers, in ωB97M-V, 8 differences between them of over 0.2 eV (0.68 on average) were 29% off, and 100% had the right sign. So ωB97M-V missed our pass mark (tenfold, with differences under 50% off and 85% right in sign). No transition metal's rate was checked, nor the slowing at low pressure. These rates aren't in the simulation.", "[Cu(Me-amd)]2": {"fastest_at_400_°C": "Cu(Me-amd) → CuH + CH3NC(CH3)NCH2", "doubts": ["These are the rates of the route through single Cu(Me-amd) alone, and neither the vapour's rate nor a ceiling on it: at 300 °C it's mostly oligomers, which may decompose far faster by themselves."], "log10 of the calculated channels' forward rate per second at 200, 300 and 400 °C": {"ωB97M-V": [-14.0, -7.5, -3.3], "PBE0-D3(BJ)": [-16.1, -9.0, -4.3], "r²SCAN-D4": [-18.1, -10.8, -6.0], "ωB97M(2)": [-18.1, -10.6, -5.7], "CCSD(T)": [-17.8, -10.3, -5.5]}, "notes_on_the_results": {"doubts": ["The splitting of Cu2(Me-amd)2 isn't counted as decomposition. In ωB97M-V, under 0.1% of the formula units in 10 Pa are single Cu(Me-amd) at 100 °C, and under 0.1% at 400 °C. The total lacks their reactions with each other, and the oligomers' own channels."]}}, "H2": {"fastest_at_400_°C": "H2 → 2 H", "log10 of a ceiling on the calculated channels' forward rate per second at 200, 300 and 400 °C": {"ωB97M-V": [-39.8, -31.6, -25.8], "PBE0-D3(BJ)": [-38.0, -30.1, -24.5], "r²SCAN-D4": [-39.4, -31.3, -25.6], "ωB97M(2)": [-39.8, -31.6, -25.8], "CCSD(T)": [-40.2, -31.9, -26.1]}}}}, "simulated_growth": {"about": "Simulated every 25 °C. Growth is the metal's atoms a nm² in the last cycle, and counts from 0.15. It's unlimited, as in chemical vapour deposition, if it's over 30 or if a dose of the precursor by itself still deposits over a quarter as much after 200 to 1,900 s of it, on the shared steps, which lack any traps or routes that this cycle's add. That deposit may then still be changing, by tenfold or more. What one reactant deposits otherwise is named at about that share, and etching is a net loss of the metal. Such rates assume an endless supply of gas. Self-limited growth needn't be saturated, since the cycle may clear the residues that stop a reactant by itself. A window is where growth is self-limited, the metal's share of the deposit is within 9 at.% of the film's, the precursor doesn't go on depositing with its residues, and no foreign solid is named. One is named only if it's favoured at the end of every dose (in unlimited growth, of the precursor's), among the elements and the incomplete set of compounds, nearly all binary, that were calculated. The face also has to hold over one atom a nm² of each of its foreign elements, even if only in whole ligands, so a solid may be favoured within a window too. Of several, the one that gains most for each of its atoms is named, though another may be more stable. Wherever growth passed those tests as self-limited, up to five cycles were also run with the precursor's dose 100 times as long, and likewise with that of any co-reactant with Al or Zn. The precursor's part of a deposit is its metal, and that co-reactant's is all the rest. Unless that part was then under 4.5 atoms a nm², or under 7.5 times the usual growth, whole runs followed with the dose 10 and 100 times as long, and one that swings gives its mean. A rise from one length to the next is steep if each usual dose's length adds over 0.15 atoms a nm², and over a quarter of the usual growth. Growth doesn't count as self-limited where that part passes 45 atoms a nm² (80 for the precursor on a metal, with a co-reactant of Si or B, or with one of Al or Zn where the precursor alone deposits under 0.15) with or after a steep rise, even if it then levels off. Where the hundredfold dose gave under 45, but over 13.5 and over 22.5 times the usual growth, a dose 1,000 times as long was run too, which counts only if its own rise is steep. All those runs start from the clean face, which a longer dose can poison sooner, so a rise can be missed. The amounts are given up to 400 °C, and not for the further runs. All four functionals put every checked deposition from a halide, a carbonyl or RuO4 too far uphill, by about half of its enthalpy's mean size, so a lack of growth, or etching, may be false even where they agree.", "doubt": "As the precursor lands, a ligand already lets go of much of its hold on the metal, so its binding includes that, and its first barriers aren't those of the whole molecule. Whether a search finds such a form is partly chance, and can make similar precursors' binding differ by over 2 eV. The precursor's carbon has no sink in the model's main runs, so any that stays shuts the face, and limits the growth by assumption. A lack of deposition by the precursor alone, or a window's upper end, is therefore no sign that it's stable. In the other limit, if its carbon can also become graphite with no barrier, which may be too easy, the precursor alone first goes on depositing at 125 °C in rev-vdW-DF2. Only bare C atoms and chains become graphite, so any other fragments can jam the face, and delay that by over 100 K.", "rev-vdW-DF2": {"outcomes": {"50 to 100 °C": "self-limited growth", "125 °C": "growth; the deposit rises steeply with a longer dose of [Cu(Me-amd)]2, to several layers", "150 to 375 °C": "unlimited growth", "400 to 525 °C": "unlimited growth, with solid C favoured", "550 to 650 °C": "unlimited growth"}, "°C": [100, 150, 200, 250, 300, 350, 400], "Cu in a cycle": [3.2, 16, 240, 3300, 27000, 120000, 240000], "Cu from the precursor alone, with no sink for its carbon": [0.11, 6.2, 170, 2400, 23000, 120000, 240000], "Cu from the precursor alone, if its residues can form solids, and its carbon graphite, with no barrier": [0.11, 6.2, 170, 2400, 23000, 120000, 240000], "atoms a nm² in a cycle with longer doses of [Cu(Me-amd)]2": {"100 °C": {"times as long": [1, 10, 100], "Cu": [3.2, 6.3, 37]}, "125 °C": {"times as long": [1, 10, 100], "Cu": [5.3, 28, 250]}}, "C left in broken ligands by its first dose": [0.28, 2.1, 1.2, 0.32, 0.34, 1.1, 2.0]}, "r²SCAN+rVV10": {"outcomes": {"50 to 75 °C": "self-limited growth", "100 to 375 °C": "unlimited growth", "400 to 650 °C": "unlimited growth, with solid C favoured"}, "°C": [100, 150, 200, 250, 300, 350, 400], "Cu in a cycle": [2.6, 40, 450, 5900, 40000, 170000, 240000], "Cu from the precursor alone, with no sink for its carbon": [1.7, 37, 81, 1800, 33000, 170000, 240000], "Cu from the precursor alone, if its residues can form solids, and its carbon graphite, with no barrier": [1.7, 37, 81, 1800, 33000, 170000, 240000], "C left in broken ligands by its first dose": [0.32, 1.7, 4.7, 1.5, 1.5, 2.0, 4.1]}, "optB88-vdW": {"outcomes": {"50 to 75 °C": "no growth of Cu", "100 to 400 °C": "unlimited growth", "425 to 500 °C": "unlimited growth, with solid C favoured", "525 to 650 °C": "unlimited growth"}, "°C": [100, 150, 200, 250, 300, 350, 400], "Cu in a cycle": [0.38, 3.8, 36, 600, 5900, 37000, 170000], "Cu from the precursor alone, with no sink for its carbon": [0.13, 1.8, 30, 490, 5600, 36000, 160000], "Cu from the precursor alone, if its residues can form solids, and its carbon graphite, with no barrier": [0.13, 1.8, 30, 490, 5600, 36000, 160000], "C left in broken ligands by its first dose": [0, 0.39, 0.29, 0.1, 0.036, 0.19, 0.43], "at_75_°C_where_the_cycles_give_no_growth": {"left_on_each_nm2": {"Me-amd*": 3.5}, "most_limiting_step": "H2* → 2 H*, in the dose and purge of H2. Its barrier on the bare face is 0.67 eV. Made ten times faster both ways, it raises the growth a few cycles later from 0.072 to 0.39, the most of 7 tried that pile up no residue. Over the last 20 of 200 more cycles the mean growth is 0.39 with that haste, and 0.072 without."}}, "RPBE": {"outcomes": {"50 to 400 °C": "no growth of Cu", "425 to 650 °C": "unlimited growth"}, "°C": [100, 150, 200, 250, 300, 350, 400], "Cu in a cycle": [0, 0, 0, 0, 0, 0.012, 0.12], "Cu from the precursor alone, with no sink for its carbon": [0, 0, 0, 0, 0, 0.012, 0.12], "Cu from the precursor alone, if its residues can form solids, and its carbon graphite, with no barrier": [0, 0, 0, 0, 0, 0.012, 0.12], "C left in broken ligands by its first dose": [0, 0, 0, 0, 0, 0, 0], "at_400_°C_where_the_cycles_give_no_growth": {"left_on_each_nm2": {}, "most_limiting_step": "Cu(Me-amd)(g) → Cu(Me-amd)*, in the dose and purge of [Cu(Me-amd)]2. Its barrier on the bare face is 0.00 eV. Made ten times faster both ways, it raises the growth a few cycles later from 0.12 to 0.35, the most of 7 tried that pile up no residue. Over the last 20 of 200 more cycles the mean growth is 0.35 with that haste, and 0.12 without."}}, "rev-vdW-DF2, if every adsorbate crowds every other": {"50 °C": "no growth of Cu", "75 to 125 °C": "self-limited growth", "150 to 375 °C": "unlimited growth", "400 to 525 °C": "unlimited growth, with solid C favoured", "550 to 650 °C": "unlimited growth"}}, "one_simulated_cycle": {"about": "Cycle 100 of rev-vdW-DF2's simulation at 100 °C, on each nm². Only the largest amounts are given.", "doses": [{"dose": "[Cu(Me-amd)]2", "gases_given_off_less_taken_up": {"[Cu(Me-amd)]2(g)": -1.6, "HMe-amd(g)": 0.38, "CH3NC(CH3)NCH2(g)": 0.2}, "left_after_its_purge": {"Me-amd*": 2.6}}, {"dose": "H2", "gases_given_off_less_taken_up": {"HMe-amd(g)": 2.6, "H2(g)": -1.4}, "left_after_its_purge": {}}]}, "simulated_window_up_to_400_°C": {"rev-vdW-DF2": "50 to 100 °C", "r²SCAN+rVV10": "50 to 75 °C", "optB88-vdW": "none", "RPBE": "none", "agreement": "The functionals disagree on whether there is one.", "rev-vdW-DF2, if every adsorbate crowds every other": "75 to 125 °C", "what the precursor's own deposition leaves of each window if its carbon can also become graphite with no barrier": {"rev-vdW-DF2": "50 to 100 °C", "r²SCAN+rVV10": "50 to 75 °C"}}}